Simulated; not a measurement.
{"formula": "TaRuPd2", "space_group": "P4/mmm", "property": "surface energy and work function", "of": {"face": "(1 0 0)", "termination": "half a plane of RuPd, with TaPd at 1.91 Å beneath it as cut"}, "method": {"name": "r²SCAN on a slab", "program": "dft", "known_error": "In our r²SCAN tests, work functions were 0.2 eV too low on average and up to 0.7 (37 faces of 16 crystals), and five elements' mean surface energies within 21% of measurement; compounds' are untested."}, "notes": ["The surface stress is rough: in our test on one face of a metal, it went from 0.8 to 1.9 N/m with the mesh and the thickness.", "The cut leaves half of one plane on each side, and a face that ends in a whole plane can have very different values.", "The cut breaks 25.7 Ru–Pd (2.79 Å), 12.9 Pd–Pd (2.71 Å), 12.9 Ta–Pd (2.79 Å) and 12.9 Ta–Ru (2.71 Å) bonds per nm², for the two new faces together.", "The slab is bare and stoichiometric. A learned potential (PET-OMat) chose its cut and starting positions, from which r²SCAN relaxed it. A reconstruction may have been missed, and no other thickness was tried.", "The values leave out spin–orbit coupling."], "values": {"surface_energy_J_per_m2": 2.62, "work_function_eV": 4.24, "tensile_surface_stress_averaged_over_directions_N_per_m": 2.2, "outer_atoms_move_out_from_slab_middle_A": {"Ru": -0.16, "Pd": -0.16}}, "structure": {"cell": {"a": 3.828, "c": 4.065}, "sites": [["Ta", "1a", 0, 0, 0], ["Ru", "1c", 0.5, 0.5, 0], ["Pd", "2e", 0, 0.5, 0.5]], "relaxed_in": "r²SCAN", "starting_structure": "a calculated one, made by putting other elements into a structure from the Materials Project or the Crystallography Open Database and relaxing it with the learned potential PET-OMat", "slab": {"atoms": 32, "thickness_A": 15.3, "surface_cell": {"a": 5.58, "b": 5.58, "gamma": 86.6}}}, "ground_state": {"method": "r²SCAN", "program": "dft", "energy_above_hull_meV_per_atom": 57, "magnetic_order": "none"}, "notes_on_the_results": {"notes": ["Another cut of this face gives 2.52 J/m², as the mean of its two sides."]}, "run_times": {"this_property": ["The learned potential PET-OMat, first guess at the structure, which DFT may not use (4 atoms): 8 s on 4 vCPUs (Intel Xeon).", "The learned potential PET-OMat, screening and relaxations of candidate slabs, 3 runs (at most 112 atoms): from 22 s (1 face) to 70 s (13 faces) on 16 vCPUs (Intel Xeon), summing to 1.9 min.", "r²SCAN relaxation in a fixed cell, 2 runs (49 k-points, cell with vacuum, 5 steps): 67 s (28 atoms) and 2.6 min (32 atoms) on 4 vCPUs (Intel Xeon).", "r²SCAN single point, 4 runs: from 12 s (8 atoms, 1,600 k-points) to 94 s (32 atoms, 100 k-points, cell with vacuum) on 4 vCPUs, summing to 3.6 min.", "r²SCAN relaxation in a fixed cell, 3 runs (cell with vacuum): from 20 s (16 atoms, 90 k-points, 4 steps) to 92 s (32 atoms, 49 k-points, 6 steps) on 16 vCPUs (Intel Xeon), summing to 2.3 min.", "r²SCAN single point, 3 runs: from 13 s (4 atoms, 3,570 k-points) to 52 s (16 atoms, 225 k-points, cell with vacuum) on 4 vCPUs (AMD EPYC), summing to 81 s.", "r²SCAN single point, 3 runs: from 15 s (8 atoms, 1,700 k-points) to 97 s (32 atoms, 100 k-points, cell with vacuum) on 16 vCPUs (Intel Xeon), summing to 2.3 min.", "Together these used 2.3 vCPU-hours.", "These runs were for 5 cuts of its faces together."]}}